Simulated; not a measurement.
{"series": "XPS lines: H in place of O at the interface, for amorphous HfO₂ between electrodes, by the electrode", "what_changes": "the electrode. The atom with the hole differs too, as each member says", "about": "These values are gathered from the members' own records, and the series may have further members that aren't given here. A pair of members is compared in the methods that have both. The methods disagree on it if two put it in opposite orders, each by more than any stated margin, and it's otherwise too close to tell if one is within that margin. Signs are counted likewise. A percentage is null where the mean size is within the margin. Agreement between methods doesn't show that they're right.", "quantities": [{"quantity": "the change that the defect makes in an atom's Hf 4f binding energy, in eV", "methods_and_checks": ["XPS binding energies by ΔSCF in VASP 6.6.1, with plane waves to 420 eV and PAW potentials, in the meta-GGA r²SCAN, the meta-GGA LAK and the GGA PBEsol, each self-consistent. A binding energy is the total energy with one core electron taken from one atom, less the ground state's, with the atoms held. The valence electrons relax about the hole. The hole is spherical and has no spin, and the other core electrons are frozen, so there are no multiplets, spin–orbit splittings, satellites or widths. The structures were relaxed beforehand in our DFT code's r²SCAN. The runs have the one k-point (¼, ¼, 0), 0.2 eV of Gaussian smearing and no spin. The electron goes to the Fermi level, so the cell stays neutral. The hole's periodic images are removed by this study's own model of a Gaussian charge between grounded plates, with the oxide's calculated optical permittivity. The metal's electrons screen the hole, partly on its own atom, whose gain is counted in the bands within about 1 eV of the Fermi level. Holes are made only in the metal and within about 5.5 Å of it, since in so small a cell a further one and its images can pull the oxide's conduction band down to the Fermi level. The defect has the lowest form that a search found near its site, from starts that were built by rule or proposed by learned potentials. It's named as it was built, and its bonds show what it became. Only a few of the added and near atoms have a hole. Most near ones were picked for a bond to an added atom or for the largest change of their potential in our DFT code, so they aren't typical. The Fermi level sets its charge. Its own images are removed by that model too, with the static permittivity and a charge that is fitted to the far atoms' levels. Each binding energy is calculated as a difference from the same line in a gas. A shift uses no measured value. Against measurements, this study's HSE06 values (r²SCAN's at metals) were off on average by 0.32 eV (28.4%) in 55 shifts of atoms at interfaces or defects (with the right sign in 50 of the 51 of 0.3 eV or more), 0.33 eV (12.1%) in 16 shifts between layers (with the right sign in 16 of the 16 of 0.3 eV or more) and 0.42 eV (42% of a typical shift of 1 eV) in 38 lines counted from another element's or from a metal's Fermi level. Our marks are 25% with nine right signs in ten for each of the first two groups, and 0.5 eV for the third. By those, the first misses. Without GeO₂'s values, whose miss led us to change Ge's PAW file, the first group was 0.29 eV (26.6%) off, and the first misses. 49 more measured values have no calculated one. A measured peak's assignment to a bonding is itself often inferred, and some were measured on another shell, as Ga's and Ge's 3d. As a test of the frozen core, HSE06's shifts between gas molecules were set against all-electron ΔSCF in PySCF: Hf 4f was, on average over 3 shifts, 0.29 eV (21%) too large. Each value is one atom's, in one small model, and atoms of one bonding differ by a few tenths of an eV in a glass. The core is frozen but for the hole."], "members": [{"member": "Pt(111): H in place of O (built at O115), 1.9 Å into the amorphous HfO₂ from the electrode's outer plane at interface 1: Hf154, 4.2 Å from the defect's centre, with bonds to five O and two Pt", "note": "With the defect, H214 lies 2.2 Å from the site of O115, on which it was put; 10 bonds beyond the defect's own atoms have formed or broken, so the changes include a rearrangement of the stack.", "r²SCAN": 0.26, "LAK": 0.24, "PBEsol": 0.27}, {"member": "TaN(001) with 4.8 more O per nm²: H in place of O (built at O263), 1.9 Å into the amorphous HfO₂ from the electrode's outer plane at interface 1: Hf189, 2.6 Å from the defect's centre, with bonds to six O and one N", "note": "With the defect, H314 lies 2.6 Å from the site of O263, on which it was put; the added H314 has taken the site of O243, which has moved by 2.7 Å; O243 has moved onto the site of O263; 8 bonds beyond the defect's own atoms have formed or broken, so the changes include a rearrangement of the stack. In r²SCAN and LAK the hole on Hf189 in the clean stack takes much of an electron from the metal, so its line is a well-screened state's, up to about 1 eV under the poorly screened one.", "r²SCAN": 0.16, "LAK": 0.15, "PBEsol": 0.15}, {"member": "TiN(001) with 5.2 more O per nm²: H in place of O (built at O287), 2.6 Å into the amorphous HfO₂ from the electrode's outer plane at interface 1: Hf199, 2.8 Å from the defect's centre, with bonds to seven O", "note": "With the defect, H302 lies 2.8 Å from the site of O287, on which it was put. In r²SCAN, LAK and PBEsol the hole on Hf199 with the defect takes much of an electron from the metal, so its line is a well-screened state's, up to about 1 eV under the poorly screened one.", "r²SCAN": -0.1, "LAK": -0.1, "PBEsol": -0.09}, {"member": "W(110) with 6.2 more O per nm²: H in place of O (built at O97), 1.3 Å outside the electrode's outer plane at interface 1: Hf94, bonded to the added H, with bonds to six O and one H", "note": "In r²SCAN, LAK and PBEsol the hole on Hf94 with the defect takes much of an electron from the metal, so its line is a well-screened state's, up to about 1 eV under the poorly screened one. In r²SCAN, LAK and PBEsol the hole on Hf94 in the clean stack takes much of an electron from the metal, so its line is a well-screened state's, up to about 1 eV under the poorly screened one.", "r²SCAN": -0.2, "LAK": -0.22, "PBEsol": -0.15}], "agreement": {"margin": 0.1, "all methods": {"on_each_member's_sign": {"agree": 3, "disagree": 0, "too_close_to_tell": 1}, "on_each_pair's_order": {"agree": 4, "disagree": 0, "too_close_to_tell": 2}}, "LAK against r²SCAN": {"on_each_member's_sign": {"agree": 3, "disagree": 0, "too_close_to_tell": 1}, "on_each_pair's_order": {"agree": 4, "disagree": 0, "too_close_to_tell": 2}, "mean_difference": -0.0125, "mean_absolute_difference_as_percent_of_the_mean_size": 6.9, "mean_absolute_difference_in_changes_between_members_as_percent_of_their_mean_size": 4.3}, "PBEsol against r²SCAN": {"on_each_member's_sign": {"agree": 3, "disagree": 0, "too_close_to_tell": 1}, "on_each_pair's_order": {"agree": 4, "disagree": 0, "too_close_to_tell": 2}, "mean_difference": 0.015, "mean_absolute_difference_as_percent_of_the_mean_size": 11.1, "mean_absolute_difference_in_changes_between_members_as_percent_of_their_mean_size": 11.0}}}, {"quantity": "the change that the defect makes in an atom's O 1s binding energy, in eV", "methods_and_checks": ["XPS binding energies by ΔSCF in VASP 6.6.1, with plane waves to 420 eV and PAW potentials, in the meta-GGA r²SCAN, the meta-GGA LAK and the GGA PBEsol, each self-consistent. A binding energy is the total energy with one core electron taken from one atom, less the ground state's, with the atoms held. The valence electrons relax about the hole. The hole is spherical and has no spin, and the other core electrons are frozen, so there are no multiplets, spin–orbit splittings, satellites or widths. The structures were relaxed beforehand in our DFT code's r²SCAN. The runs have the one k-point (¼, ¼, 0), 0.2 eV of Gaussian smearing and no spin. The electron goes to the Fermi level, so the cell stays neutral. The hole's periodic images are removed by this study's own model of a Gaussian charge between grounded plates, with the oxide's calculated optical permittivity. The metal's electrons screen the hole, partly on its own atom, whose gain is counted in the bands within about 1 eV of the Fermi level. Holes are made only in the metal and within about 5.5 Å of it, since in so small a cell a further one and its images can pull the oxide's conduction band down to the Fermi level. The defect has the lowest form that a search found near its site, from starts that were built by rule or proposed by learned potentials. It's named as it was built, and its bonds show what it became. Only a few of the added and near atoms have a hole. Most near ones were picked for a bond to an added atom or for the largest change of their potential in our DFT code, so they aren't typical. The Fermi level sets its charge. Its own images are removed by that model too, with the static permittivity and a charge that is fitted to the far atoms' levels. Each binding energy is calculated as a difference from the same line in a gas, and put on an absolute scale by the measured O 1s at 539.9 eV in H₂O (as given in Huang, J. Chem. Theory Comput., 20, 7990, 2024). A shift uses no measured value. Against measurements, this study's HSE06 values (r²SCAN's at metals) were off on average by 0.32 eV (28.4%) in 55 shifts of atoms at interfaces or defects (with the right sign in 50 of the 51 of 0.3 eV or more), 0.33 eV (12.1%) in 16 shifts between layers (with the right sign in 16 of the 16 of 0.3 eV or more) and 0.42 eV (42% of a typical shift of 1 eV) in 38 lines counted from another element's or from a metal's Fermi level. Our marks are 25% with nine right signs in ten for each of the first two groups, and 0.5 eV for the third. By those, the first misses. Without GeO₂'s values, whose miss led us to change Ge's PAW file, the first group was 0.29 eV (26.6%) off, and the first misses. 49 more measured values have no calculated one. A measured peak's assignment to a bonding is itself often inferred, and some were measured on another shell, as Ga's and Ge's 3d. Of the shifts in the first two groups, O's 12 were 0.50 eV (32.1%) off. As a test of the frozen core, HSE06's shifts between gas molecules were set against all-electron ΔSCF in PySCF: O 1s was, on average over 15 shifts, 0.02 eV (1%) off. Each value is one atom's, in one small model, and atoms of one bonding differ by a few tenths of an eV in a glass. The core is frozen but for the hole."], "members": [{"member": "Pt(111): H in place of O (built at O115), 1.9 Å into the amorphous HfO₂ from the electrode's outer plane at interface 1: O127, bonded to the added H, with bonds to three Hf and one H", "note": "With the defect, H214 lies 2.2 Å from the site of O115, on which it was put; 10 bonds beyond the defect's own atoms have formed or broken, so the changes include a rearrangement of the stack.", "r²SCAN": 1.27, "LAK": 1.4, "PBEsol": 1.1}, {"member": "TiN(001) with 5.2 more O per nm²: H in place of O (built at O287), 2.6 Å into the amorphous HfO₂ from the electrode's outer plane at interface 1: O188, bonded to the added H, with bonds to two Hf, one H and one Ti", "note": "With the defect, H302 lies 2.8 Å from the site of O287, on which it was put.", "r²SCAN": 2.2, "LAK": 2.36, "PBEsol": 2.0}, {"member": "W(110) with 6.2 more O per nm²: H in place of O (built at O97), 1.3 Å outside the electrode's outer plane at interface 1: O242, 2.5 Å from the defect's centre, with bonds to four Hf", "r²SCAN": 0.09, "LAK": 0.11, "PBEsol": 0.06}], "agreement": {"margin": 0.1, "all methods": {"on_each_member's_sign": {"agree": 2, "disagree": 0, "too_close_to_tell": 1}, "on_each_pair's_order": {"agree": 3, "disagree": 0}}, "LAK against r²SCAN": {"on_each_member's_sign": {"agree": 2, "disagree": 0, "too_close_to_tell": 1}, "on_each_pair's_order": {"agree": 3, "disagree": 0}, "mean_difference": 0.103, "mean_absolute_difference_as_percent_of_the_mean_size": 8.7, "mean_absolute_difference_in_changes_between_members_as_percent_of_their_mean_size": 6.6}, "PBEsol against r²SCAN": {"on_each_member's_sign": {"agree": 2, "disagree": 0, "too_close_to_tell": 1}, "on_each_pair's_order": {"agree": 3, "disagree": 0}, "mean_difference": -0.133, "mean_absolute_difference_as_percent_of_the_mean_size": 11.2, "mean_absolute_difference_in_changes_between_members_as_percent_of_their_mean_size": 8.1}}}]}